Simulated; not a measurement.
{"step": "CH3NC(CH2)NCH2* + O* → CH3NC(CH2)NCH* + OH*", "face": "Ru(10-11)", "about": "Part of a network of reactions for the thermal atomic layer deposition of Ru on itself. The slab was cut from the crystal at rev-vdW-DF2's lattice (a = 2.711, c = 4.276 Å), and is 6.5 Å thick, with its lowest 50% of atoms held. In rev-vdW-DF2 its surface energy is 10% above that of the lowest face that was tried, (0001). In rev-vdW-DF2's tests of this slab with Cl, CO and an adatom, a finer k-mesh than the energies' moved an energy of adsorption by up to 0.02 eV (1.0%), a wider cell (where the site was the same) by 0.008 eV (0.4%), and more held layers by 0.09 eV (4.8%), where the percentages are of those energies' mean size.", "method": "Plane-wave PAW DFT in our DFT code. rev-vdW-DF2 made the structures and vibrations, from starts that learned potentials proposed, and r²SCAN+rVV10, optB88-vdW and RPBE are single points on those structures. optB88-vdW is close kin to rev-vdW-DF2, so their agreement shows little, and RPBE has no dispersion, so it binds large fragments too weakly. A star marks what is adsorbed. Each fragment is alone in its cell on a clean face, where a film that grows is crowded and rough. Energies are electronic, with no zero-point energy unless they say so. The slab is Ru56, with its lowest 28 atoms held, in a cell of 0.93 nm² by 25 Å, with a dipole correction. Its k-mesh is 2×2 shifted for structures and 3×3 for energies, which are extrapolated from a Gaussian smearing of 0.2 eV. Each energy had a search for lower electronic states. rev-vdW-DF2's also tested for a magnet, and the other methods have spin only where it found one. Wavenumbers are with the slab held still, so by the reduced mass the stretch of a bond to one of its atoms is too low, by up to about half where that atom is much the lighter. Reactants and products are each at their lowest found, and apart, from runs that aren't among those timed here. Atoms count as bonded within 1.22 times the sum of their covalent radii plus 0.1 Å, and hollows of different stacking aren't told apart.", "search": "The learned potential PET-MAD began 18 scans and 40 guesses with the bonds half made, and refined the lowest, which it also tried at 24 other places. Another learned potential climbed from 32 copies of the lowest tops. DFT tried 3 of the lowest paths, and a lower one may exist. Moves between sites and conformers are taken to be faster than the step. One calculator jumped between all these structures, which is the likely cause of any warning on its trajectory's energy.", "known_errors": ["Against 15 barriers of small molecules on Ru, Rh, Ir and NiAl, derived from measurements (three are those of functionals that match molecular beams, one of them RPBE), the mean absolute error was 0.41 eV (46% of the mean size) in rev-vdW-DF2, 0.50 (55%) in r²SCAN+rVV10, 0.35 (39%) in optB88-vdW and 0.16 (18%) in RPBE. On average rev-vdW-DF2 put the 7 from the gas 0.56 eV (77%) too low, the 5 splittings on the surface 0.29 eV (31%) too low and the 3 recombinations 0.28 eV (22%) too high. In rev-vdW-DF2, 29 differences between them of over 0.2 eV (0.87 on average) were 58% off, and 86% had the right sign. So rev-vdW-DF2 missed our pass mark (0.2 eV and 25%, with differences under 50% off and 85% right in sign). RPBE met it. Trends between faces are barely tested. No measured case had a halogen, a precursor or a large ligand, or was on Mo or a silicide.", "A random 162 steps were searched again on PET-MAD alone, about three times as hard and from another seed. In rev-vdW-DF2 its top was over 0.1 eV lower (about 14% of a typical barrier) in 24, and that much higher in 11. Only 10 of the lower ones were converged saddles that lead to the products, and those were at most 0.5 eV lower.", "As a test of the program alone, VASP made r²SCAN+rVV10 single points on the same structures for 1099 steps of smaller fragments without spin. Its barriers differed from our DFT code's by a mean 0.004 eV (0.6% of their mean size), and by at most 0.03."], "outcome": "The top is a saddle that was converged on DFT's forces, with a negative curvature along its mode. DFT relaxations from its two sides gave the structures before and after it. Those could stop at 0.05 eV/Å, so either may be a shelf and no true minimum.", "top_above_the_reactants_eV": {"rev-vdW-DF2": 1.38, "r²SCAN+rVV10": 1.38, "optB88-vdW": 1.49, "RPBE": 1.51, "range": "0.13 eV, 9% of their mean size (0.11 eV without RPBE)"}, "reaction_energy_eV": {"rev-vdW-DF2": 0.3, "r²SCAN+rVV10": 0.17, "optB88-vdW": 0.37, "RPBE": 0.37, "range": "0.20 eV, 66% of their mean size (0.20 eV without RPBE)", "signs": "agree"}, "rates": {"about": "By transition-state theory, at kT/h over the highest in free energy of the top and the two sides, with no tunnelling, diffusion or count of equivalent paths. Where two fragments meet, a constant is per site, and is to be multiplied by both coverages. The adsorbate's atoms vibrate harmonically on a rigid slab, with imaginary modes and those under 50 cm⁻¹ raised to that, which understates the entropy of what is loosely bound.", "°C": [200, 300, 400], "forward": {"rev-vdW-DF2_zero_point_change_to_the_top_eV": -0.17, "rev-vdW-DF2_prefactor_over_the_top_at_300_°C_per_s": "8.6e+12", "log10_rate_constant_per_s": {"rev-vdW-DF2": [-0.1, 2.3, 3.9], "r²SCAN+rVV10": [0.0, 2.3, 3.9], "optB88-vdW": [-1.3, 1.3, 3.1], "RPBE": [-1.5, 1.1, 2.9], "range": [1.5, 1.2, 1.0], "range_without_RPBE": [1.3, 1.0, 0.8]}}, "backward": {"rev-vdW-DF2_zero_point_change_to_the_top_eV": -0.13, "rev-vdW-DF2_prefactor_over_the_top_at_300_°C_per_s": "4.6e+12", "log10_rate_constant_per_s": {"rev-vdW-DF2": [2.6, 4.4, 5.6], "r²SCAN+rVV10": [1.2, 3.2, 4.6], "optB88-vdW": [2.2, 4.0, 5.3], "RPBE": [1.9, 3.8, 5.1], "range": [1.4, 1.2, 1.0], "range_without_RPBE": [1.4, 1.2, 1.0]}}}, "in_rev-vdW-DF2": {"apart": {"CH3NC(CH2)NCH2*": "C to 1 Ru (×3); N to 2 Ru (×2)", "O*": "O to 3 Ru", "CH3NC(CH2)NCH*": "C to 3 Ru; N to 1 Ru; C to 1 Ru (×2); N to 2 Ru", "OH*": "O to 3 Ru"}, "along_the_path": {"before": {"eV_against_the_top_on_the_structures_mesh": -1.29, "parting_C1–H2_Å": 1.1, "forming_H2–O14_Å": 2.61, "bonded": "C to 1 Ru (×3); N to 1 Ru; N to 2 Ru; O to 3 Ru"}, "top": {"eV_against_the_top_on_the_structures_mesh": 0.0, "parting_C1–H2_Å": 1.6, "forming_H2–O14_Å": 1.32, "bonded": "C to 2 Ru (×2); H to 1 Ru; N to 1 Ru; C to 1 Ru; N to 2 Ru; O to 3 Ru"}, "after": {"eV_against_the_top_on_the_structures_mesh": -0.86, "parting_C1–H2_Å": 3.07, "forming_H2–O14_Å": 0.97, "bonded": "C to 3 Ru; N to 1 Ru; C to 2 Ru; C to 1 Ru; N to 2 Ru; O to 3 Ru"}}, "at_the_top": {"bonds_to_the_slab_Å": {"C1–Ru(s)": [2.17, 2.21], "H2–Ru(s)": [1.82], "N4–Ru(s)": [2.03], "C5–Ru(s)": [2.37, 2.49], "C6–Ru(s)": [2.19], "N9–Ru(s)": [2.12, 2.13], "O14–Ru(s)": [2.08, 2.1, 2.17]}, "own_bonds_Å": {"C1–N4": 1.43, "N4–C5": 1.4, "C5–C6": 1.44, "C5–N9": 1.45, "N9–C10": 1.48}, "bader_charge_e": -1.64, "bader_charges_e": {"C1": -0.04, "N4": -0.99, "C5": 0.59, "C6": -0.14, "N9": -0.97, "C10": 0.3, "O14": -0.91}, "work_function_eV": {"clean": 5.2, "with_it": 4.39}, "d_band_centre_of_the_bonded_atoms_when_clean_eV": -1.38, "largest_move_of_a_slab_atom_Å": 0.12, "wavenumbers_cm-1": "1553i 125 160 184 205 246 261 285 292 297 362 391 440 469 487 537 583 627 651 695 776 875 897 949 1001 1029 1078 1102 1129 1180 1255 1380 1404 1420 1429 1501 2902 2911 2972 3015 3027 3093", "structure_Å": "C1 0.00 0.00 1.65; H2 0.02 -1.59 1.75; H3 0.52 0.23 2.59; N4 -1.42 0.09 1.66; C5 -2.07 1.32 1.65; C6 -1.45 2.57 1.98; H7 -0.46 2.53 2.44; H8 -2.09 3.36 2.37; N9 -3.52 1.26 1.51; C10 -4.20 1.22 2.82; H11 -3.96 2.12 3.41; H12 -5.29 1.17 2.66; H13 -3.88 0.33 3.38; O14 -0.22 -2.84 1.38; Ru(s) 0.79 1.21 0.03; Ru(s) 0.75 -1.38 0.10; Ru(s) -1.57 -0.08 -0.35; Ru(s) -1.48 2.66 -0.21; Ru(s) -4.16 2.70 0.08; Ru(s) -4.18 -0.13 0.06; Ru(s) -1.49 -2.81 -0.26; Ru(s) 0.72 -4.16 0.06"}}, "run_times": ["a search for a fragment's poses with the learned potential PET-MAD (69 atoms): 722 s on 16 vCPUs (Intel Xeon).", "a search for a step's saddles with the learned potential PET-MAD (70 atoms): 1,825 s on 16 vCPUs (Intel Xeon).", "rev-vdW-DF2 search for a saddle and its ends in our DFT code, with the learned potential PET-MAD choosing the steps (70 atoms): 518 s on 16 vCPUs (AMD EPYC).", "rev-vdW-DF2 relaxation of a slab in our DFT code (56 atoms): 27 s on 16 vCPUs (AMD EPYC).", "rev-vdW-DF2 single point on a slab in our DFT code, with a search for lower electronic states, 3 runs (56 to 70 atoms): 19 to 386 s each on 16 vCPUs (AMD EPYC).", "r²SCAN+rVV10 single point on a slab in our DFT code, with a search for lower electronic states, 2 runs (56 to 70 atoms): 107 to 150 s each on 16 vCPUs (AMD EPYC).", "optB88-vdW single point on a slab in our DFT code, with a search for lower electronic states, 2 runs (56 to 70 atoms): 68 to 112 s each on 16 vCPUs (Intel Xeon).", "RPBE single point on a slab in our DFT code, with a search for lower electronic states, 2 runs (56 to 70 atoms): 29 to 59 s each on 16 vCPUs (AMD EPYC, Intel Xeon).", "searches for saddles and their ends with a learned potential, and not DFT (70 atoms): 18 s on one shared H100.", "rev-vdW-DF2 force constants of an adsorbate by finite differences in our DFT code, 3 runs (70 atoms): 314 to 944 s each on 16 vCPUs (AMD EPYC, Intel Xeon)."]}